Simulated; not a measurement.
{"formula": "NH4Cl", "space_group": "P-43m", "property": "the elastic constants, and the bulk, shear and Young's moduli", "method": {"name": "small strains, starting from the crystal as relaxed in MS2", "program": "VASP 6.6.1", "run_in": "MS2", "as_run": ["VASP strained the relaxed crystal, in MS2."], "in_general": "The cell is strained slightly along each independent direction, its atoms are relaxed, and the elastic constants are read from the stresses, in the ground state's own method and magnetic order. The moduli are Hill's means for a dense polycrystal at 0 K. They say how a perfect crystal gives at first, and nothing of when it yields or breaks. Our DFT code, VASP or ABINIT gives the forces and stresses, and our own scripts fit the constants to them. Outside our DFT code they also relax the atoms, and they correct VASP's stress for its cutoff.", "caveats": ["The moduli of chains, molecules or separate atoms can depend strongly on how dispersion forces are treated. In our tests on seven such crystals, rVV10 multiplied r²SCAN's bulk modulus by 1.0 to 2.1, most in a noble gas and least in those with hydrogen bonds.", "At room temperature it is cubic, with its NH₄ ions in two orientations at random. This is the cubic form that it takes when cold, in which they all have the same."]}, "notes": ["VASP strained the relaxed crystal, in MS2.", "The moduli of chains, molecules or separate atoms can depend strongly on how dispersion forces are treated. In our tests on seven such crystals, rVV10 multiplied r²SCAN's bulk modulus by 1.0 to 2.1, most in a noble gas and least in those with hydrogen bonds."], "values": {"bulk_modulus_in_GPa": 26, "shear_modulus_in_GPa": 14, "Young's_modulus_in_GPa": 35}, "structure": {"cell": {"a": 3.839}, "sites": [["N", "1a", 0, 0, 0], ["H", "4e", 0.1551, 0.1551, 0.1551], ["Cl", "1b", 0.5, 0.5, 0.5]], "relaxed_in": "MS2", "starting_structure": "a calculated one from the Materials Project"}, "notes_on_the_results": {"notes": ["Elastic constants in GPa (atoms relaxed under strains of about 1%): C₁₁ = 47.2, C₁₂ = 15.1, C₄₄ = 12.4.", "A polycrystal, by Hill's mean: bulk modulus 25.8 GPa, shear modulus 13.8 GPa, Young's modulus 35.0 GPa, Poisson's ratio 0.27."]}, "run_times": {"this_calculation": ["The learned potential PET-OMat, finite-difference Hessian to precondition DFT's relaxation, 2 runs (6 atoms): 9 s each on 4 vCPUs (AMD EPYC).", "VASP, MS2 relaxation in a fixed cell for the elastic constants, 2 runs (6 atoms, 500 k-points, 3 steps): 65 to 69 s each on 4 vCPUs (AMD EPYC).", "Together these used 10 vCPU-minutes."]}}